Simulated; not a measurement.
{"formula": "Dy9Sb5O5", "space_group": "P4/n", "property": "orbital make-up of the electronic states", "method": {"name": "r²SCAN, with Löwdin's projections of the states", "program": "our DFT code", "known_error": "In our tests on 61 crystals, our DFT code and VASP agreed within 0.05 eV on a centre and 1 point on a share nine times in ten, but another choice of orbitals often changes a share by 10 to 60% of itself, and typically moves a centre by 0.1 eV, or by 0.3 for an early metal's d and 0.7 for a metal's p."}, "notes": ["Our DFT code projects the states on free atoms' orbitals, made orthogonal by Löwdin's method, and our own script averages over energy, so counts and shares are approximate.", "A shell's centre is the mean energy of the middle 80% of its filled states, over all its element's atoms, and its marks are the means around their 10% and 90% points. Its count includes its share of the bonds, so a formally empty shell has one too.", "What a shell has below the lowest energy that is counted, as in the 2s bands of N, O and F, is left out, so its count can be short.", "Energies are from the Fermi level, and states are counted down to −12 eV, or −17 for Sb 5s. A shell may have gaps between its marks, so its centre is a mean and needn't be a level. Weight in a distant band can pull a mark far out, and the centre too.", "Densities of states are of both spins, and are converged to about 5%, except beside narrow peaks and in dips. Those at the Fermi level are averaged over about 0.1 eV, so beside a steep edge they take in its tail.", "The rest of the states lies in shells that aren't named, such as most elements' outer s, or in no orbital, as between the atoms. Most metals' empty p shells aren't projected on, so their neighbours' counts and shares take in part of that weight.", "The d shell of Dy is wide enough to take in part of the neighbours' states, so its weight in the filled states and at the Fermi level can be too high.", "These states are calculated without spin–orbit coupling, which would split Sb 5p.", "The remaining notes are on the crystal's structure and ground state.", "Dy is calculated as trivalent, with its 4f electrons held in the core, so their moment and levels are left out. Its PAW file is pslibrary's, regenerated with an added f projector that was set by agreement with VASP.", "The ground state's values with spin–orbit coupling are our DFT code's without it, plus the changes that VASP finds in r²SCAN, since our DFT code can't add it with our PAW files that hold 4f electrons in the core."], "structure": {"origin_choice": 2, "cell": {"a": 9.821, "c": 8.834}, "sites": [["Dy", "2c", 0.25, 0.25, 0.1725], ["Dy", "8g", 0.0242, 0.1672, 0.5015], ["Dy", "8g", 0.0447, 0.6459, 0.1592], ["Sb", "2c", 0.25, 0.25, 0.8191], ["Sb", "8g", 0.0543, 0.6542, 0.8021], ["O", "2c", 0.25, 0.25, 0.4356], ["O", "8g", 0.0245, 0.6299, 0.4134]], "relaxed_in": "r²SCAN", "starting_structure": "a measured one from the Crystallography Open Database"}, "values": {"filled_shells": {"Dy 5d": {"electrons_per_atom": 1.8, "centre_eV": -4.21, "lower_mark_eV": -8.3, "upper_mark_eV": -1.1}, "Sb 5s": {"electrons_per_atom": 1.5, "centre_eV": -9.99, "lower_mark_eV": -10.4, "upper_mark_eV": -8.8}, "Sb 5p": {"electrons_per_atom": 3.9, "centre_eV": -3.01, "lower_mark_eV": -4.5, "upper_mark_eV": -2.0}, "O 2p": {"electrons_per_atom": 4.9, "centre_eV": -6.11, "lower_mark_eV": -7.0, "upper_mark_eV": -4.9}}, "states_at_the_fermi_level_per_eV_per_atom": 0.23, "mean_states_per_eV_per_atom_in_ranges_from_the_fermi_level": {"−1.5 to 0 eV": 0.081, "−0.3 to 0 eV": 0.21, "0 to 0.3 eV": 0.29, "0 to 1.5 eV": 0.44}, "shares_at_the_fermi_level_percent": {"Dy 5d": 83, "Sb 5p": 8, "O 2p": 3, "Sb 5s": 1, "the rest": 6}, "states_at_the_fermi_level_per_eV_per_atom_of_its_element": {"Dy 5d": 0.4, "Sb 5s": 0.005, "Sb 5p": 0.067, "O 2p": 0.025}}, "ground_state": {"method": "r²SCAN", "program": "our DFT code", "energy_above_hull_meV_per_atom": 0, "magnetic_order_without_4f_moments": "none"}, "notes_on_the_results": {"notes": ["Within 1.5 eV of the Fermi level the density of states, per eV and atom and averaged over about 0.1 eV, is highest (0.64) at +1.00 eV. Within 1.5 eV of the Fermi level it is lowest (0.004) at −1.05 eV."]}, "run_times": {"this_property": ["Our DFT code, r²SCAN single point with density of states (38 atoms, 4×4×4 k-mesh, 392-point k-mesh for the density of states): 3.0 min on 16 vCPUs (AMD EPYC)."]}}